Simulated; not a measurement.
{"formula": "In3GaAs4", "space_group": "P-43m", "property": "refractive index and optical absorption", "method": {"name": "r²SCAN+rVV10 by independent particles, moved to HSE06's gap, without excitons, local fields, phonons or spin–orbit coupling", "program": "dft", "known_error": "In our tests on 54 crystals with direct gaps over 1.2 eV, it missed the refractive index measured below the gap by 3% on average, while Abbe numbers were about a quarter too high, and absorption near the edge was often only half the measured."}, "caution": "Some of these results are doubtful; see the notes after them.", "structure": {"cell": {"a": 5.973}, "sites": [["In", "3c", 0, 0.5, 0.5], ["Ga", "1a", 0, 0, 0], ["As", "4e", 0.2395, 0.2395, 0.2395]], "relaxed_in": "r²SCAN+rVV10", "starting_structure": "an ordered model of a disordered alloy, made by putting other elements into a structure from the Materials Project or the Crystallography Open Database and relaxing it with the learned potential PET-OMat"}, "values": {"refractive_index_at_long_wavelengths": 3.44, "electronic_permittivity": 11.8, "refractive_index_at_589_nm": 3.91, "abbe_number": null, "onset_of_direct_absorption_at_1_per_μm_eV": 0.65, "onset_above_band_gap_eV": 0.06, "onset_of_direct_absorption_at_10_per_μm_eV": 2.1, "direct_absorption_at_589_nm_per_μm": 10, "efficiency_of_an_ideal_solar_cell_0.5_μm_thick_by_direct_absorption_percent": 17.2}, "ground_state": {"method": "r²SCAN+rVV10", "program": "dft", "energy_above_hull_meV_per_atom": 15, "magnetic_order": "none"}, "notes_on_the_results": {"notes": ["Every transition is moved up by 0.32 eV, which makes the least direct gap 0.58 eV, as in HSE06. That is also its band gap.", "The transition across r²SCAN+rVV10's least direct gap, at Γ, is allowed: its Kane energy 2|p|²/m is 14.88 eV, as a mean over polarisations. That is summed over the 3 transitions within about 0.03 eV of the lowest.", "Up to 8 eV, the mean ε₂, smoothed, has a peak of 24 at 4.7 eV.", "Light of 589 nm lies above the direct gap, so the index there is the real part of a complex one, which we haven't tested and which can change fast with the wavelength. The index rises by 0.2249 from 656 to 486 nm, for an Abbe number of 12.9, which doesn't count, since the crystal absorbs at or near those wavelengths.", "Sunlight (AM1.5G) offers 63.1 mA/cm² above the band gap of 0.58 eV, of which a film 500 nm thick on a mirror, with no reflection at its front, absorbs 59.3. With only the radiative loss of a perfect absorber with that gap, a film's efficiency would be 17.2%. That is as uncertain as the absorption near the edge.", "The shift exceeds the gap that it corrects, so the strength of the absorption near the edge is uncertain.", "Spin–orbit coupling, which is left out, narrows the least direct gap by 0.12 eV, and may move the onsets by as much.", "The onsets share the error of HSE06's gap. In our tests on 27 semiconductors to which it gave under 1 eV, HSE06 missed the measured gap by 0.2 eV on average.", "The remaining notes are on the crystal's structure and ground state.", "In r²SCAN+rVV10, a gap as narrow as this crystal's is often half the real one, or less."]}, "run_times": {"this_property": ["HSE06 single point with band energies, 2 runs (8 atoms, 5×5×5 k-mesh): 21 s (bands at 1 k-point) and 75 s (bands at 3 k-points) on 16 vCPUs.", "r²SCAN+rVV10 single point with independent-particle optics, 2 runs (8 atoms, 256 k-points): 16 s (1 k-point for the optics, 11 empty bands) and 2.2 min (39 empty bands) on 4 vCPUs (AMD EPYC).", "Together these used 35 vCPU-minutes."]}}